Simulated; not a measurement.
{"formula": "GaBO3", "space_group": "R-3c", "property": "relaxed structure and ground state", "method": {"name": "vdW-DF2", "program": "VASP 6.6.1", "in_general": "The crystal is relaxed with density functional theory in VASP, a plane-wave PAW code, using vdW-DF2, a nonlocal van der Waals functional, with spin. DFT starts from a learned potential's guess (PET-MAD or PET-OMat) where that lies near the starting structure, and from the starting structure too where the guess goes far. A few collinear magnetic orders are tried wherever a moment survives, and the relaxation keeps the starting symmetry unless such an order lowers it. All this is at 0 K, for perfectly ordered crystals, without zero-point energy, spin–orbit coupling or a Hubbard U. VASP gives the energies, forces and stresses, and our own optimiser moves the atoms and the cell, with the stress corrected for the finite cutoff."}, "structure": {"cell": {"a": 4.69, "c": 14.672}, "sites": [["Ga", "6b", 0, 0, 0], ["B", "6a", 0, 0, 0.25], ["O", "18e", 0.2964, 0, 0.25]], "relaxed_in": "vdW-DF2", "starting_structure": "a measured one from the Crystallography Open Database", "before_relaxation": {"space_group": "R-3c", "cell": {"a": 4.566, "c": 14.176}, "sites": [["Ga", "6b", 0, 0, 0], ["B", "6a", 0, 0, 0.25], ["O", "18e", 0.302, 0, 0.25]]}}, "values": {"volume_Å3_per_atom": 9.31, "density_g_per_cm3": 4.58, "formation_energy_eV_per_atom": -2.268, "band_gap_eV": 3.25, "least_direct_gap_eV": 3.25, "magnetic_order": "none"}, "measured": ["Measured at 100 K: a = 4.566 Å and c = 14.176 Å (Wang et al., Crystals, 2015; COD 1520321). The relaxed volume is 9.2% larger. In the measured cell, the relaxed fractional coordinates put every atom within 0.03 Å of its measured place."], "notes_on_the_results": {"notes": ["Relaxed GaBO₃: space group R-3c, 10 atoms in the primitive cell, 9.31 Å³ per atom, 4.58 g/cm³", "Neighbours: Ga has 6 O at 2.06 Å [GaO₆ octahedron]. B has 3 O at 1.39 Å. O has 1 B at 1.39 Å and 2 Ga at 2.06 Å. The shortest Ga–Ga distance is 3.65 Å.", "Formation energy: −2.268 eV per atom, from α-Ga (space group Cmce), α-rhombohedral B (space group R-3m) and O₂ molecules.", "Magnetism: no moments survive from a start with parallel spins.", "Band gap (vdW-DF2): 3.25 eV, direct, at Γ. The valence bands are as high at a point near k = (0.28, 0.28, 0), to within 0.01 eV. Here k is in the reciprocal axes of the conventional cell."]}, "run_times": {"this_calculation": ["VASP, vdW-DF2 single point, 2 runs (10 atoms): 23 s (4×4×4 k-mesh, spin-polarised, light settings) and 39 s (245 k-points) on 16 vCPUs.", "The learned potential PET-OMat, finite-difference Hessian to precondition DFT's relaxation (10 atoms): 8 s on 4 vCPUs (Intel Xeon).", "VASP, vdW-DF2 relaxation (10 atoms, 4×4×4 k-mesh, 4 steps): 1.7 min on 16 vCPUs (AMD EPYC).", "VASP, vdW-DF2 single point with band energies (10 atoms, 100 k-points, bands at 105 k-points): 58 s on 16 vCPUs (AMD EPYC).", "Together these used 59 vCPU-minutes."]}}